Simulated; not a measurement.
{"material": "amorphous Al₅₆Zr₂₆Hf₁₈ oxide", "nominal_atomic_percent": {"Al": 20.59, "Hf": 6.62, "O": 63.24, "Zr": 9.56}, "how_its_cells_were_made": "The learned potential PET-MAD-S 1.6 cooled 6 melts of about 99 atoms (starting temperature 3700 to 4300 K) at 82 to 94 K/ps, with its pressure corrected to DFT's, to 45% of their starting temperature, and then to 300 K in a few ps. VASP, in r²SCAN+rVV10 without spin, then relaxed each glass's atoms and volume at 0 K. Springs kept the hot anions from pairing. So fast a quench leaves more disorder than a real glass has, and the composition may really crystallise or unmix.", "cell": "Number 6 of 6. One cell's values scatter about the glass's.", "atoms_in_the_cell": {"Al": 20, "Hf": 6, "O": 62, "Zr": 10}, "structure": {"method": "A learned potential's quench, last relaxed in r²SCAN+rVV10 by our DFT code.", "cubic_cell_side_angstrom": 10.427, "positions_angstrom": {"Al": [[2.32, 0.03, 9.91], [0.18, 4.53, 4.68], [1.59, 1.62, 6.79], [8.91, 1.61, 2.27], [9.35, 10.05, 10.33], [4.88, 8.99, 8.59], [9.7, 6.7, 6.55], [2.5, 9.94, 2.25], [1.77, 7.24, 0.8], [10.37, 9.96, 6.21], [1.18, 1.85, 3.55], [6.19, 5.32, 1.66], [6.72, 1.12, 8.68], [7.64, 4.97, 7.92], [3.09, 3.25, 5.4], [9.01, 6.44, 2.26], [4.72, 3.45, 7.59], [7.32, 7.86, 9.21], [5.18, 10.38, 0.86], [9.74, 6.77, 9.6]], "Hf": [[1.74, 8.06, 7.83], [9.1, 9.52, 3.54], [3.28, 5.06, 2.65], [9.84, 2.42, 9.29], [7.49, 4.79, 4.57], [8.43, 1.83, 5.51]], "O": [[5.2, 1.66, 1.47], [0.53, 0.21, 9.85], [5.04, 8.46, 5.09], [4.08, 4.5, 6.2], [7.3, 6.63, 2.08], [8.66, 10.15, 5.47], [5.77, 10.29, 9.6], [5.07, 0.7, 4.65], [1.45, 3.97, 5.97], [9.56, 2.7, 1.05], [3.2, 6.47, 0.26], [2.61, 3.82, 1.18], [0.45, 9.38, 4.59], [3.9, 3.42, 3.77], [4.85, 10.0, 7.1], [8.19, 5.81, 6.38], [0.89, 7.62, 9.76], [2.14, 1.57, 4.99], [9.21, 3.64, 5.31], [5.97, 6.09, 4.77], [9.02, 10.38, 1.63], [6.61, 4.04, 2.78], [5.89, 4.88, 7.9], [4.83, 6.24, 2.35], [1.71, 10.22, 6.91], [1.08, 3.63, 3.38], [5.87, 9.37, 2.05], [2.94, 6.2, 4.28], [1.09, 2.52, 8.2], [9.27, 5.04, 3.28], [3.05, 9.12, 8.91], [8.36, 0.91, 9.5], [9.8, 7.77, 3.01], [5.57, 2.44, 8.84], [0.06, 6.02, 7.99], [10.2, 8.37, 7.04], [7.57, 1.4, 3.42], [8.07, 6.26, 9.06], [5.7, 7.72, 9.84], [3.46, 2.21, 6.84], [3.47, 9.92, 0.82], [5.41, 4.69, 0.26], [10.18, 1.29, 6.54], [2.7, 6.27, 7.86], [1.52, 8.54, 1.93], [9.76, 5.95, 0.76], [4.8, 7.43, 7.64], [2.59, 8.05, 5.95], [9.92, 1.36, 3.72], [0.28, 6.29, 5.16], [1.48, 6.04, 2.2], [3.05, 9.24, 3.73], [6.67, 3.1, 5.23], [1.79, 1.05, 2.19], [8.56, 3.5, 8.31], [3.05, 1.54, 9.69], [7.47, 8.54, 4.2], [8.81, 8.42, 9.98], [0.55, 4.16, 9.82], [7.18, 8.67, 7.66], [7.14, 1.03, 6.95], [3.51, 4.12, 8.86]], "Zr": [[4.27, 6.52, 5.93], [1.59, 4.53, 8.03], [3.51, 10.08, 5.57], [0.51, 4.29, 1.38], [1.46, 7.67, 3.94], [5.65, 2.2, 3.5], [6.65, 9.56, 6.04], [5.82, 7.87, 3.26], [4.15, 2.87, 0.03], [4.5, 6.06, 9.26]]}}, "density": {"method": "The volume that VASP's r²SCAN+rVV10 gave after the learned potential's quench.", "known_error": "It was 4% from the measured density (root mean square) in 45 oxide glasses and dense films.", "g_per_cm3": 5.15}, "thermal_conductivity": {"method": "Calculated by the harmonic theory of Allen and Feldman, in r²SCAN+rVV10 without spin, by our plane-wave PAW DFT code. That relaxed the cell's atoms again at its volume, to 0.003 eV/Å, and found its force constants by perturbation theory, at 500 eV and Γ. They were interpolated to 4×4×4 wavevectors, with the long-ranged forces of the Born charges. A mode's diffusivity sums its couplings to the others by the heat flux, and we gave that sum's delta function a Gaussian's standard deviation of 1.4 meV, which is four spacings of the lower half of the modes. The modes have Bose–Einstein statistics, and the structure is frozen at every temperature. Anharmonicity, the long free paths of sound waves, any electrons' heat and a film's interfaces are left out.", "known_error": "It usually reads low, and it failed its check on films. For about 55 bulk oxide glasses at room temperature, it gave a median 0.8 of the measured value, and 0.65 to 1.1 for eight in ten. About a quarter of those were measured as diffusivities, which we multiplied by our own heat capacities. For 19 oxide and nitride films the median was 0.8 too, but that range was 0.5 to 1.6, and it predicted the changes between one laboratory's films no better than assuming none. In–Zn and In–Ga–Zn oxides read 0.45 to 0.75, and no oxide of Hf or Zr could be checked. Other temperatures are nearly unchecked, and the cold values can be much lower still, as Si₃N₄'s was at 100 K.", "cautions": ["Some of these results are doubtful; see the notes after them."], "at_300_k_w_per_m_k": 1.04, "along_x_y_and_z_at_300_k_w_per_m_k": [1.06, 1.04, 1.01], "by_temperature_w_per_m_k": {"100 K": 0.426, "150 K": 0.648, "200 K": 0.82, "250 K": 0.946, "300 K": 1.04, "400 K": 1.16, "500 K": 1.23, "600 K": 1.27}, "notes_on_the_results": {"cautions": ["In this cell, some interpolated modes away from Γ are imaginary, and are left out."]}}, "dielectric_response": {"method": "Perturbation theory in r²SCAN+rVV10 by our DFT code, on a shifted 2×2×2 mesh, with the ions' part from the harmonic modes at Γ. One soft mode can dominate that part in a cell.", "known_error": "These weren't themselves checked against measurements. In 356 oxide cells both constants were a median 2% above those of a method in VASP, whose static constant erred by about 25% against measured oxides. That one was 1.6 to 1.8 times too high for five of nine films with much La or Zr, and only 0.4 to 0.6 of the four highest measured constants, those of Nb₂O₅, SrTa₂O₆, LaLuO₃ and a bismuth borate.", "electronic_dielectric_constant": 3.68, "static_dielectric_constant": 44.5, "mean_born_charges_e": {"Al": 2.92, "Hf": 4.67, "O": -2.18, "Zr": 4.89}}, "run_times": ["r²SCAN+rVV10 relaxation, perturbation theory with a field and Allen–Feldman sums in our DFT code (98 atoms): 442 s on 16 vCPUs (AMD EPYC)."]}